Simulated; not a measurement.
{"series": "A vacancy of N, in a stack of amorphous ZrO₂ between TiN(001) electrodes, by its depth", "what_changes": "its depth", "about": "These values are gathered from the members' own records, and the series may have further members that aren't given here. A pair of members is compared in the methods that have both. The methods disagree on it if two put it in opposite orders, each by more than any stated margin, and it's otherwise too close to tell if one is within that margin. Signs are counted likewise. A percentage is null where the mean size is within the margin. Agreement between methods doesn't show that they're right.", "quantities": [{"quantity": "the formation energy at the electrode's Fermi level, with atoms from their elements, in eV", "methods_and_checks": ["Plane-wave PAW DFT, with waves that fade out about a cutoff of 510 eV and end at 561, a shifted 2×2×1 k-mesh and 0.2 eV of Gaussian smearing, extrapolated to none. The meta-GGA r²SCAN relaxed all the atoms, and so did the screened hybrid HSE06 for a defect that was put over 3.5 Å into the oxide. The other values, with the meta-GGA LAK's and the GGA PBEsol's, are single points on r²SCAN's structures. Each functional's last run had a search for lower electronic states, and a free spin unless a note says otherwise. A hybrid gives the oxide the widest gap of these, and is the least suited to the metal. Against 10 measured barriers for electrons, in stacks with stoichiometric interfaces, HSE06 was 1.34 eV off on average (42% of their size), mostly too low. That failed our check, as it did no better between like cases than predicting no change. Against 8 measured barriers for electrons, in stacks with oxidised interfaces, HSE06 was 0.80 eV off on average (25% of their size), mostly too low. That failed our check, as it did no better between like cases than predicting no change. A defect's shift of the barrier had the measured sign in 9 of 9 cases in HSE06, as a median over sites, though 7 of those medians were under 0.1 eV. No formation energy or size of a shift was checked. The members also differ in their sites' own bonding. The cell is neutral, so any charge on the defect comes from the electrodes, whose Fermi level sets it. Every value is for this cell's 8.6 × 10¹³ defects per cm², with no correction to a lone defect. Inside the oxide that density favours smaller charges, lowers a positive defect's levels and raises a negative one's. No value has vibrations or temperature. "], "members": [{"member": "4.2 Å inside the electrode from interface 1, where N63 had six Ti", "note": "In HSE06, LAK, r²SCAN and PBEsol the oxide's inner atoms hold a little charge at the Fermi level, in the tails of the electrode's states or in states of their own. In HSE06 the spins of far atoms differ from the clean stack's, which adds noise to that energy.", "HSE06": 2.36, "LAK": 2.69, "r²SCAN": 2.84, "PBEsol": 2.65}, {"member": "in the electrode's outer plane at interface 1, where N120 had five Ti", "note": "In HSE06, LAK, r²SCAN and PBEsol the oxide's inner atoms hold a little charge at the Fermi level, in the tails of the electrode's states or in states of their own. In HSE06 the spins of far atoms differ from the clean stack's, which adds noise to that energy.", "HSE06": 2.64, "LAK": 2.95, "r²SCAN": 3.05, "PBEsol": 2.81}], "agreement": {"margin": 0.05, "all methods": {"on_each_member's_sign": {"agree": 2, "disagree": 0}, "on_each_pair's_order": {"agree": 1, "disagree": 0}}, "LAK against HSE06": {"on_each_member's_sign": {"agree": 2, "disagree": 0}, "on_each_pair's_order": {"agree": 1, "disagree": 0}, "mean_difference": 0.32, "mean_absolute_difference_as_percent_of_the_mean_size": 12.8, "mean_absolute_difference_in_changes_between_members_as_percent_of_their_mean_size": 7.1}, "r²SCAN against HSE06": {"on_each_member's_sign": {"agree": 2, "disagree": 0}, "on_each_pair's_order": {"agree": 1, "disagree": 0}, "mean_difference": 0.445, "mean_absolute_difference_as_percent_of_the_mean_size": 17.8, "mean_absolute_difference_in_changes_between_members_as_percent_of_their_mean_size": 25.0}, "PBEsol against HSE06": {"on_each_member's_sign": {"agree": 2, "disagree": 0}, "on_each_pair's_order": {"agree": 1, "disagree": 0}, "mean_difference": 0.23, "mean_absolute_difference_as_percent_of_the_mean_size": 9.2, "mean_absolute_difference_in_changes_between_members_as_percent_of_their_mean_size": 42.9}}}, {"quantity": "the shift of the electron barrier at the nearer interface, in eV", "methods_and_checks": ["Plane-wave PAW DFT, with waves that fade out about a cutoff of 510 eV and end at 561, a shifted 2×2×1 k-mesh and 0.2 eV of Gaussian smearing, extrapolated to none. The meta-GGA r²SCAN relaxed all the atoms, and so did the screened hybrid HSE06 for a defect that was put over 3.5 Å into the oxide. The other values, with the meta-GGA LAK's and the GGA PBEsol's, are single points on r²SCAN's structures. Each functional's last run had a search for lower electronic states, and a free spin unless a note says otherwise. A hybrid gives the oxide the widest gap of these, and is the least suited to the metal. Against 10 measured barriers for electrons, in stacks with stoichiometric interfaces, HSE06 was 1.34 eV off on average (42% of their size), mostly too low. That failed our check, as it did no better between like cases than predicting no change. Against 8 measured barriers for electrons, in stacks with oxidised interfaces, HSE06 was 0.80 eV off on average (25% of their size), mostly too low. That failed our check, as it did no better between like cases than predicting no change. A defect's shift of the barrier had the measured sign in 9 of 9 cases in HSE06, as a median over sites, though 7 of those medians were under 0.1 eV. No formation energy or size of a shift was checked. The members also differ in their sites' own bonding. The cell is neutral, so any charge on the defect comes from the electrodes, whose Fermi level sets it. Every value is for this cell's 8.6 × 10¹³ defects per cm², with no correction to a lone defect. Inside the oxide that density favours smaller charges, lowers a positive defect's levels and raises a negative one's. No value has vibrations or temperature. "], "members": [{"member": "4.2 Å inside the electrode from interface 1, where N63 had six Ti", "note": "In HSE06, LAK, r²SCAN and PBEsol the oxide's inner atoms hold a little charge at the Fermi level, in the tails of the electrode's states or in states of their own. In HSE06 the spins of far atoms differ from the clean stack's, which adds noise to that energy.", "HSE06": -0.06, "LAK": -0.03, "r²SCAN": -0.02, "PBEsol": -0.02}, {"member": "in the electrode's outer plane at interface 1, where N120 had five Ti", "note": "In HSE06, LAK, r²SCAN and PBEsol the oxide's inner atoms hold a little charge at the Fermi level, in the tails of the electrode's states or in states of their own. In HSE06 the spins of far atoms differ from the clean stack's, which adds noise to that energy.", "HSE06": -0.06, "LAK": -0.03, "r²SCAN": -0.03, "PBEsol": -0.02}], "agreement": {"margin": 0.02, "all methods": {"on_each_member's_sign": {"agree": 0, "disagree": 0, "too_close_to_tell": 2}, "on_each_pair's_order": {"agree": 0, "disagree": 0, "too_close_to_tell": 1}}, "LAK against HSE06": {"on_each_member's_sign": {"agree": 2, "disagree": 0}, "on_each_pair's_order": {"agree": 0, "disagree": 0, "too_close_to_tell": 1}, "mean_difference": 0.03, "mean_absolute_difference_as_percent_of_the_mean_size": 50.0, "mean_absolute_difference_in_changes_between_members_as_percent_of_their_mean_size": null}, "r²SCAN against HSE06": {"on_each_member's_sign": {"agree": 1, "disagree": 0, "too_close_to_tell": 1}, "on_each_pair's_order": {"agree": 0, "disagree": 0, "too_close_to_tell": 1}, "mean_difference": 0.035, "mean_absolute_difference_as_percent_of_the_mean_size": 58.3, "mean_absolute_difference_in_changes_between_members_as_percent_of_their_mean_size": null}, "PBEsol against HSE06": {"on_each_member's_sign": {"agree": 0, "disagree": 0, "too_close_to_tell": 2}, "on_each_pair's_order": {"agree": 0, "disagree": 0, "too_close_to_tell": 1}, "mean_difference": 0.04, "mean_absolute_difference_as_percent_of_the_mean_size": 66.7, "mean_absolute_difference_in_changes_between_members_as_percent_of_their_mean_size": null}}}]}